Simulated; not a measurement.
{"material": "amorphous SiO₂/largely crystalline HfO₂ with an oxide layer of 50% Nb and 50% Sc", "family": "dipole layers between amorphous silica and largely crystalline hafnia", "design": {"dopant": "Sc", "codopant": "Nb", "share": 50}, "added_cations_1e14_per_cm2": {"Nb": 3.63, "Sc": 3.63}, "method": "Learned potentials made this structure. NEP89 quenched the two films, and PET-MAD relaxed them, and then, with every mass set to 25 u, melted the middle of the stack at 5000 K, held it at 3200 K for 4.5 ps, cooled it to 1400 K in 9 ps and then to 100 K, and relaxed it. r²SCAN at 500 eV (PAW, Γ point, dipole correction) then relaxed it for up to 12 steps, towards 0.12 eV/Å. Atoms tagged 0 stayed where the potentials put them, and those tagged 2 moved as one body. The undoped stacks' and crystalline oxides' values were calculated beforehand in the DFT code, with the same PAW files. A threshold shift is the vacuum step of a blank, which is the same stack with a layer of HfO₂, less this stack's.", "check_against_measurements": "This method missed its check: for six elements, differences between mean shifts were 0.32 V off, where 0.25 was allowed and predicting no change gives 0.44. That supports a large change's direction, and not its size. The other quantities are unchecked. No measured shift was compared for Nb. Measured with Sc alone, in other stacks: −0.05 V for a whole film of its oxide, with fixed charge taken out (Adachi et al., ECS Transactions 11(4), 157, 2007).", "limits": "There is no silicon channel, gate metal or fixed charge, and the layer was put at the interface by hand. The potentials have no explicit long-range electrostatics. PET-MAD's energies favour large dipoles more than r²SCAN's do, so it probably exaggerates differences between layers. The slab's free faces can set its gap. The melt's height is fixed by an assumed volume for each oxide, which the added thickness mostly repeats.", "note": "This is one small glass. Its step scatters from glass to glass by 0.6 to 1.2 V, depending on the layer, so only the mean of many is a prediction. A state's shares are as the DFT code divides it among the atoms, and another division would give other shares.", "zero_of_the_shifts": "The blank only adds HfO₂ to HfO₂, which should shift nothing, yet its vacuum step lies 0.26 ± 0.05 V from that of the stack with no layer, for an unknown cause. So the zero of these shifts is unsure by about that much, and those from the blank were mostly more negative than the measured ones. This layer's mean shift is negative from the blank and positive from the stack with no layer, so the calculation doesn't show which way it moves a threshold.", "threshold_shift_of_all_cells_V": {"mean": -0.1, "standard_error": 0.065, "cells": 128, "mean_from_the_stack_with_no_layer": 0.164}, "r2SCAN": {"vacuum_step_hafnia_less_silica_eV": -2.631, "slab_gap_eV": 3.7, "highest_filled_state_shares": {"Si": 0.03, "O": 0.95, "Hf": 0.0, "Sc": 0.02, "Nb": 0.0}, "lowest_empty_state_shares": {"Si": 0.0, "O": 0.33, "Hf": 0.07, "Sc": 0.01, "Nb": 0.59}, "threshold_shift_V": 1.005, "largest_force_left_eV_per_angstrom": 0.076, "dopants": {"Nb": {"effective_coordination_number": 4.17, "oxygen_bond_angstrom": 1.873, "share_of_its_oxygens_on_Si": 0.12, "share_of_its_oxygens_on_Hf": 0.44}, "Sc": {"effective_coordination_number": 4.31, "oxygen_bond_angstrom": 2.036, "share_of_its_oxygens_on_Si": 0.44, "share_of_its_oxygens_on_Hf": 0.25}}, "Si_O_Si_bridges": 44, "oxygens_on_one_Si": 8, "O_O_bonds": 0}, "structure_from_the_learned_potentials": {"cell_angstrom": [10.5, 10.5, 29.0], "elements": "Si Si O O Si O O Si O Si Si Si O O O O Si Si O O O O Si O O O O O Si O Si O O O O O Si O Si O Si O O O O O O O O O Si O Si Si Si Si O Si O O O O O Si Si O O O O O O Si O O O O O O Hf O O O O O Hf O O Hf O Hf O O Hf O O O Hf Hf O Hf Hf O O Hf O O O O Hf Hf O Hf Hf Hf O O O O Hf O O O O O O O Hf O Hf Hf O O Hf O O O O Hf Hf Hf O Hf O O Sc O Sc O Nb Nb O O O Sc Sc O O O O O Nb O O O O O O Nb", "tags": "100111101110010111010010101001011010100111000111111010001110000100111010112212212112222221111121121222211212222121211112221111112122212121211122111111111111111111111111", "positions_angstrom": [[6.335, 6.767, 12.528], [10.06, 7.42, 6.153], [2.42, 7.739, 7.291], [3.653, 8.334, 9.726], [2.758, 6.785, 13.787], [0.563, 3.526, 9.268], [7.864, 6.39, 12.128], [6.4, 3.985, 6.699], [5.931, 0.016, 10.712], [2.379, 0.145, 11.941], [8.178, 2.6, 11.202], [7.18, 6.887, 5.846], [9.618, 8.591, 7.204], [3.894, 10.147, 12.22], [2.889, 2.609, 8.215], [0.48, 9.542, 9.526], [0.369, 3.836, 10.872], [7.443, 5.038, 9.306], [6.654, 5.325, 5.756], [9.773, 2.775, 11.464], [2.307, 5.9, 5.495], [6.117, 7.909, 5.116], [4.921, 5.186, 10.526], [0.992, 3.598, 6.689], [4.462, 3.813, 9.786], [8.722, 7.001, 5.287], [9.587, 7.978, 11.236], [6.251, 1.048, 8.263], [8.091, 9.01, 7.569], [5.452, 5.46, 12.038], [3.432, 8.661, 8.141], [1.226, 9.479, 12.016], [0.798, 9.505, 14.829], [0.709, 1.144, 8.137], [6.038, 5.822, 9.536], [4.889, 4.062, 7.269], [9.086, 6.433, 11.061], [2.571, 5.163, 7.97], [4.986, 8.916, 5.741], [1.409, 7.328, 10.504], [1.569, 0.15, 9.075], [10.214, 5.297, 11.286], [0.806, 8.001, 5.249], [0.138, 6.085, 6.913], [6.625, 2.439, 6.118], [6.286, 10.214, 13.43], [8.07, 1.382, 10.139], [9.517, 5.904, 14.915], [2.211, 0.778, 10.451], [8.582, 6.165, 9.531], [2.978, 7.308, 10.808], [2.778, 10.134, 8.134], [0.501, 8.609, 10.839], [1.266, 2.675, 8.024], [3.678, 4.028, 8.335], [6.469, 0.862, 6.638], [3.495, 5.882, 10.393], [5.49, 9.758, 12.068], [7.591, 3.936, 10.481], [7.447, 4.266, 7.898], [7.717, 10.283, 6.582], [4.834, 8.659, 7.347], [3.55, 8.438, 5.054], [6.987, 0.36, 9.551], [1.484, 5.181, 6.744], [7.299, 7.582, 7.332], [1.757, 3.682, 11.642], [7.78, 9.519, 9.064], [7.38, 2.321, 12.558], [5.354, 0.035, 5.713], [3.259, 7.494, 12.39], [2.321, 7.546, 5.676], [3.712, 2.515, 14.894], [6.192, 7.025, 14.119], [3.633, 4.356, 23.895], [6.078, 7.851, 23.942], [8.164, 0.857, 20.168], [6.398, 6.099, 22.13], [7.514, 0.851, 22.41], [2.623, 9.57, 18.237], [3.677, 6.096, 21.934], [2.76, 2.527, 18.182], [2.502, 7.934, 20.291], [8.931, 9.598, 21.933], [7.515, 4.35, 22.416], [8.885, 7.851, 23.891], [3.632, 0.852, 23.886], [2.266, 7.848, 22.412], [6.073, 0.846, 23.935], [1.348, 4.183, 18.453], [7.684, 2.685, 18.274], [0.14, 9.935, 18.837], [8.984, 9.46, 19.822], [9.34, 0.876, 14.316], [8.879, 0.853, 23.887], [6.224, 7.908, 16.488], [1.266, 8.047, 18.578], [10.179, 6.099, 23.519], [10.219, 4.61, 19.695], [2.266, 4.35, 22.416], [4.931, 9.597, 23.514], [6.396, 2.601, 22.128], [1.151, 9.6, 22.132], [6.406, 4.339, 18.275], [1.097, 1.203, 16.4], [6.077, 4.346, 23.946], [10.315, 4.206, 17.09], [8.925, 2.604, 21.934], [4.928, 6.097, 23.522], [2.263, 0.851, 22.415], [3.676, 2.607, 21.936], [8.891, 6.066, 19.849], [7.518, 7.848, 22.416], [4.031, 2.503, 19.85], [1.147, 6.098, 22.125], [7.792, 9.494, 18.26], [5.286, 9.656, 18.245], [7.681, 7.837, 20.275], [9.007, 2.752, 19.801], [8.883, 4.356, 23.892], [3.679, 9.596, 21.93], [1.146, 2.599, 22.125], [0.282, 2.26, 19.047], [4.981, 7.842, 20.047], [7.594, 6.034, 18.278], [2.59, 4.469, 16.697], [1.491, 0.818, 18.323], [10.164, 7.635, 19.723], [10.178, 9.598, 23.521], [3.744, 6.137, 19.758], [0.828, 7.847, 23.942], [0.822, 0.851, 23.944], [4.928, 2.599, 23.521], [5.19, 2.411, 17.885], [0.826, 4.347, 23.942], [7.7, 4.343, 20.288], [3.635, 7.85, 23.884], [3.988, 9.656, 19.82], [10.177, 2.6, 23.519], [6.332, 7.863, 18.494], [5.479, 4.455, 16.365], [6.587, 0.724, 18.037], [6.402, 9.598, 22.122], [8.925, 6.101, 21.934], [6.875, 8.979, 14.977], [1.142, 7.049, 13.825], [2.353, 3.429, 13.439], [2.582, 0.859, 20.218], [9.741, 4.118, 15.352], [3.942, 3.271, 16.499], [3.065, 5.202, 13.832], [5.207, 0.901, 19.998], [5.847, 8.17, 11.826], [5.032, 6.491, 15.786], [7.451, 1.539, 14.318], [1.94, 1.173, 13.15], [8.76, 8.552, 14.718], [0.583, 3.139, 14.435], [2.542, 4.258, 20.235], [2.05, 6.153, 18.563], [0.622, 0.802, 14.625], [5.033, 4.326, 19.73], [0.315, 7.645, 16.84], [3.493, 7.425, 15.078], [6.793, 0.475, 16.082], [8.149, 3.24, 15.285], [4.938, 6.293, 18.069], [10.355, 7.71, 15.05]]}, "structure_after_r2SCAN": {"cell_angstrom": [10.5, 10.5, 29.0], "elements": "Si Si O O Si O O Si O Si Si Si O O O O Si Si O O O O Si O O O O O Si O Si O O O O O Si O Si O Si O O O O O O O O O Si O Si Si Si Si O Si O O O O O Si Si O O O O O O Si O O O O O O Hf O O O O O Hf O O Hf O Hf O O Hf O O O Hf Hf O Hf Hf O O Hf O O O O Hf Hf O Hf Hf Hf O O O O Hf O O O O O O O Hf O Hf Hf O O Hf O O O O Hf Hf Hf O Hf O O Sc O Sc O Nb Nb O O O Sc Sc O O O O O Nb O O O O O O Nb", "tags": "100111101110010111010010101001011010100111000111111010001110000100111010112212212112222221111121121222211212222121211112221111112122212121211122111111111111111111111111", "positions_angstrom": [[6.321, 6.716, 12.489], [10.06, 7.42, 6.153], [2.42, 7.739, 7.291], [3.637, 8.331, 9.728], [2.693, 6.695, 13.729], [0.542, 3.521, 9.257], [7.858, 6.362, 12.113], [6.4, 3.985, 6.699], [5.926, -0.012, 10.694], [2.378, 0.08, 11.907], [8.167, 2.58, 11.173], [7.18, 6.887, 5.846], [9.618, 8.591, 7.204], [3.887, 10.083, 12.201], [2.889, 2.609, 8.215], [0.477, 9.518, 9.503], [0.347, 3.815, 10.855], [7.45, 5.033, 9.298], [6.654, 5.325, 5.756], [9.756, 2.756, 11.456], [2.307, 5.9, 5.495], [6.117, 7.909, 5.116], [4.932, 5.157, 10.498], [0.992, 3.598, 6.689], [4.477, 3.781, 9.778], [8.722, 7.001, 5.287], [9.594, 7.948, 11.232], [6.251, 1.048, 8.263], [8.091, 9.01, 7.569], [5.45, 5.404, 12.015], [3.432, 8.661, 8.141], [1.247, 9.401, 11.977], [0.73, 9.384, 14.748], [0.709, 1.144, 8.137], [6.047, 5.819, 9.526], [4.889, 4.062, 7.269], [9.086, 6.408, 11.05], [2.571, 5.163, 7.97], [4.986, 8.916, 5.741], [1.397, 7.274, 10.435], [1.559, 0.138, 9.061], [10.206, 5.272, 11.291], [0.806, 8.001, 5.249], [0.138, 6.085, 6.913], [6.625, 2.439, 6.118], [6.269, 10.146, 13.388], [8.076, 1.359, 10.12], [9.462, 5.783, 14.872], [2.198, 0.753, 10.443], [8.595, 6.151, 9.519], [2.962, 7.266, 10.765], [2.778, 10.134, 8.134], [0.503, 8.561, 10.793], [1.266, 2.675, 8.024], [3.678, 4.028, 8.335], [6.469, 0.862, 6.638], [3.513, 5.859, 10.34], [5.476, 9.7, 12.022], [7.59, 3.926, 10.469], [7.447, 4.266, 7.898], [7.717, 10.283, 6.582], [4.834, 8.659, 7.347], [3.55, 8.438, 5.054], [6.984, 0.345, 9.538], [1.484, 5.181, 6.744], [7.299, 7.582, 7.332], [1.742, 3.652, 11.613], [7.774, 9.502, 9.066], [7.339, 2.287, 12.506], [5.354, 0.035, 5.713], [3.22, 7.411, 12.354], [2.321, 7.546, 5.676], [3.653, 2.387, 14.846], [6.144, 6.962, 14.078], [3.514, 4.27, 23.808], [5.959, 7.765, 23.855], [8.034, 0.768, 20.073], [6.279, 6.013, 22.043], [7.396, 0.765, 22.323], [2.508, 9.485, 18.15], [3.558, 6.01, 21.847], [2.644, 2.421, 18.088], [2.375, 7.851, 20.212], [8.813, 9.512, 21.846], [7.397, 4.264, 22.329], [8.767, 7.765, 23.804], [3.513, 0.766, 23.798], [2.148, 7.762, 22.325], [5.954, 0.76, 23.848], [1.236, 4.087, 18.354], [7.579, 2.608, 18.187], [0.02, 9.837, 18.748], [8.868, 9.367, 19.729], [9.28, 0.763, 14.212], [8.761, 0.767, 23.8], [6.086, 7.827, 16.425], [1.151, 7.96, 18.491], [10.061, 6.012, 23.432], [10.086, 4.527, 19.577], [2.148, 4.264, 22.329], [4.812, 9.51, 23.427], [6.278, 2.515, 22.041], [1.033, 9.513, 22.045], [6.291, 4.259, 18.2], [0.965, 1.094, 16.323], [5.958, 4.26, 23.859], [10.222, 4.057, 17.002], [8.806, 2.518, 21.847], [4.81, 6.011, 23.435], [2.144, 0.765, 22.327], [3.557, 2.521, 21.848], [8.769, 5.98, 19.758], [7.399, 7.762, 22.328], [3.905, 2.406, 19.769], [1.029, 6.012, 22.038], [7.692, 9.389, 18.168], [5.186, 9.591, 18.186], [7.556, 7.751, 20.193], [8.891, 2.671, 19.708], [8.765, 4.27, 23.805], [3.561, 9.51, 21.842], [1.028, 2.513, 22.038], [0.167, 2.164, 18.985], [4.851, 7.755, 19.962], [7.483, 5.946, 18.191], [2.492, 4.372, 16.62], [1.361, 0.725, 18.237], [10.037, 7.544, 19.624], [10.06, 9.512, 23.434], [3.627, 6.042, 19.669], [0.709, 7.76, 23.855], [0.704, 0.765, 23.856], [4.81, 2.513, 23.434], [5.078, 2.302, 17.83], [0.708, 4.261, 23.855], [7.578, 4.262, 20.209], [3.517, 7.764, 23.797], [3.864, 9.574, 19.733], [10.059, 2.513, 23.432], [6.209, 7.779, 18.411], [5.387, 4.351, 16.301], [6.505, 0.637, 17.958], [6.284, 9.511, 22.035], [8.807, 6.015, 21.846], [6.813, 8.892, 14.943], [1.072, 6.921, 13.73], [2.313, 3.343, 13.396], [2.448, 0.772, 20.139], [9.657, 3.988, 15.258], [3.848, 3.168, 16.435], [3.057, 5.117, 13.82], [5.068, 0.811, 19.967], [5.82, 8.113, 11.785], [4.93, 6.391, 15.687], [7.385, 1.436, 14.224], [1.907, 1.094, 13.116], [8.692, 8.436, 14.679], [0.522, 3.029, 14.36], [2.418, 4.157, 20.156], [1.941, 6.059, 18.493], [0.553, 0.679, 14.539], [4.91, 4.229, 19.653], [0.244, 7.524, 16.759], [3.394, 7.363, 15.026], [6.734, 0.386, 16.028], [8.059, 3.124, 15.21], [4.835, 6.183, 18.003], [10.295, 7.594, 14.968]]}, "run_times": ["melt and quench of 2 cells with the learned potential PET-MAD, 64 runs (168 atoms): 2,104 to 5,550 s each on 4 vCPUs (AMD EPYC, Intel Xeon).", "r²SCAN relaxation, 128 runs (168 atoms): 101 to 1,248 s each on 16 vCPUs (AMD EPYC, Intel Xeon).", "HSE06 single point, 4 runs (168 atoms): 422 to 907 s each on 16 vCPUs (AMD EPYC, Intel Xeon)."]}